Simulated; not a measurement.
{"formula": "KV10S16", "space_group": "P2/c", "property": "orbital make-up of the electronic states", "method": {"name": "r²SCAN, with Löwdin's projections of the states", "program": "our DFT code", "known_error": "In our tests on 61 crystals, our DFT code and VASP agreed within 0.05 eV on a centre and 1 point on a share nine times in ten, but another choice of orbitals often changes a share by 10 to 60% of itself, and typically moves a centre by 0.1 eV, or by 0.3 for an early metal's d and 0.7 for a metal's p."}, "notes": ["Our DFT code projects the states on free atoms' orbitals, made orthogonal by Löwdin's method, and our own script averages over energy, so counts and shares are approximate.", "A shell's centre is the mean energy of the middle 80% of its filled states, over all its element's atoms, and its marks are the means around their 10% and 90% points. Its count includes its share of the bonds, so a formally empty shell has one too.", "Energies are from the Fermi level, and states are counted down to −17 eV. A shell may have gaps between its marks, so its centre is a mean and needn't be a level. Weight in a distant band can pull a mark far out, and the centre too.", "Densities of states are of both spins, and are converged to about 5%, except beside narrow peaks and in dips. Those at the Fermi level are averaged over about 0.1 eV, so beside a steep edge they take in its tail.", "The empty d shell of K isn't projected on, though those of Ca, Sr and Ba are. So the other atoms' figures take in part of that weight, and can read up to about a fifth higher than they would beside one of those three.", "The rest of the states lies in shells that aren't named, such as most elements' outer s, or in no orbital, as between the atoms. Most metals' empty p shells aren't projected on, so their neighbours' counts and shares take in part of that weight.", "The remaining notes are on the crystal's structure and ground state.", "A measured crystal that otherwise matches it is reported with a distortion to a lower symmetry, which the calculated one lacks.", "Without a U, r²SCAN can turn an insulating sulfide or selenide with moments into a metal, as r²SCAN did GaV₄S₈ in our tests, though most such metals had no gap in HSE06 either.", "r²SCAN can give a metal moments that are too large, or that the real one lacks, and can choose the wrong order.", "r²SCAN's large moments on V made several metals' volumes over 5% too large in our tests."], "caution": "The crystal's structure or ground state is in some doubt; see the notes after the results.", "values": {"filled_shells": {"K 3p": {"electrons_per_atom": 6.0, "centre_eV": -13.94, "lower_mark_eV": -14.1, "upper_mark_eV": -13.5}, "V 3d": {"electrons_per_atom": 3.7, "centre_eV": -2.38, "lower_mark_eV": -6.1, "upper_mark_eV": -0.4}, "S 3p": {"electrons_per_atom": 4.6, "centre_eV": -3.7, "lower_mark_eV": -5.6, "upper_mark_eV": -1.9}}, "states_at_the_fermi_level_per_eV_per_atom": 0.1, "mean_states_per_eV_per_atom_in_ranges_from_the_fermi_level": {"−1.5 to 0 eV": 0.5, "−0.3 to 0 eV": 0.19, "0 to 0.3 eV": 0.15, "0 to 1.5 eV": 0.5}, "shares_at_the_fermi_level_percent": {"V 3d": 74, "S 3p": 24, "the rest": 3}, "states_at_the_fermi_level_per_eV_per_atom_of_its_element": {"V 3d": 0.21, "S 3p": 0.042}}, "structure": {"cell": {"a": 8.574, "b": 6.951, "c": 17.563, "beta": 104.21}, "sites": [["K", "2e", 0, 0.1251, 0.25], ["V", "2f", 0.5, 0.3761, 0.25], ["V", "2f", 0.5, 0.8739, 0.25], ["V", "4g", 0.1469, 0.1251, 0.037], ["V", "4g", 0.147, 0.3751, 0.5379], ["V", "4g", 0.4844, 0.1251, 0.4012], ["V", "4g", 0.4837, 0.3751, 0.9008], ["S", "4g", 0.0105, 0.1249, 0.5879], ["S", "4g", 0.0099, 0.3748, 0.0874], ["S", "4g", 0.3212, 0.1251, 0.8359], ["S", "4g", 0.321, 0.3751, 0.3358], ["S", "4g", 0.3339, 0.125, 0.1757], ["S", "4g", 0.3338, 0.375, 0.6757], ["S", "4g", 0.3422, 0.1253, 0.511], ["S", "4g", 0.3421, 0.3753, 0.011]], "relaxed_in": "r²SCAN", "starting_structure": "a measured one from the Crystallography Open Database"}, "ground_state": {"method": "r²SCAN", "program": "our DFT code", "energy_above_hull_meV_per_atom": 6, "magnetic_order": "antiferromagnetic", "kind_of_order_is_decided_in_this_method": false}, "notes_on_the_results": {"notes": ["Within 1.5 eV of the Fermi level the density of states, per eV and atom and averaged over about 0.1 eV, is highest (0.87) at −0.85 eV. It stays above half of that from −1.08 to −0.23 eV. Within 1.5 eV of the Fermi level it is lowest (0.10) at −0.05 eV.", "The remaining notes are on the crystal's structure and ground state.", "Its volume ends 8% larger than in the measured structure from which it began, which is beyond the usual error.", "The crystal's relaxation began in space group P2 with 54 atoms in the primitive cell, and ended within 0.03 Å of the higher symmetry of space group P2/c.", "The magnetic order is undecided, since the lowest states are too close to rank with confidence.", "Against the structure on which the magnetic orders were first compared, the lowest one's relaxation strains the crystal by up to 1.7% and shifts atoms by up to 0.07 Å."]}, "run_times": {"this_property": ["Our DFT code, r²SCAN single point with density of states (108 atoms, 45 k-points, 160-point k-mesh for the density of states, spin-polarised): 18 min on 32 vCPUs (AMD EPYC)."]}}